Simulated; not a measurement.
{"formula": "AgAlSiTe4", "space_group": "I-4", "property": "band gap under pressure", "method": {"name": "r²SCAN+rVV10, from cells of slightly less and more volume with the shape and atoms relaxed, at 0 K", "program": "dft", "known_error": "In our tests of r²SCAN on nine mostly stiff crystals without moments, the gap's dE/d ln V was on average 1.0 eV from the measured one and its dE/dP 7 meV per GPa, though a soft crystal's error per GPa can be many times that."}, "notes": ["The slopes leave out spin–orbit coupling, which can change them.", "The remaining notes are on the crystal's structure and ground state.", "r²SCAN+rVV10 puts Cu's and Ag's filled d levels too high, so such a compound's gap is typically 0.6 to 1.1 eV too narrow, and can close.", "With spin–orbit coupling a gap in r²SCAN+rVV10 is usually too narrow, so it needn't be nearer the real one than the gap without."], "caution": "Some of these results are doubtful; see the notes after them.", "values": {"gap_slope_with_pressure_meV_per_GPa": -103, "gap_slope_with_log_volume_eV": 3.59, "least_direct_gap_slope_with_log_volume_eV": 0.55, "hydrostatic_bulk_modulus_GPa": 35.0}, "structure": {"cell": {"a": 6.102, "c": 11.409}, "sites": [["Ag", "2a", 0, 0, 0], ["Al", "2c", 0, 0.5, 0.25], ["Si", "2b", 0, 0, 0.5], ["Te", "8g", 0.2169, 0.2472, 0.6352]], "relaxed_in": "r²SCAN+rVV10", "starting_structure": "a calculated one, made by putting other elements into a structure from the Materials Project or the Crystallography Open Database and relaxing it with the learned potential PET-OMat"}, "ground_state": {"method": "r²SCAN+rVV10", "program": "dft", "energy_above_hull_meV_per_atom": 0, "band_gap_eV": 1.37, "band_gap_with_spin_orbit_eV": 1.14, "magnetic_order": "none"}, "notes_on_the_results": {"notes": ["With 2% less and more volume (steps of 0.02 in ln V), and the shape and atoms relaxed, the pressure changes by +0.74 and −0.66 GPa, which is a bulk modulus of 35.0 GPa. Each 1% of volume changes a by 0.38% and c by 0.24%.", "The r²SCAN+rVV10 gap changes by −72 meV when squeezed and by +72 meV when stretched, so dE/d ln V is 3.59 eV and dE/dP is −102.6 meV per GPa.", "The least direct gap changes by −11 meV when squeezed and by +12 meV when stretched, so its dE/d ln V is 0.55 eV and its dE/dP is −15.9 meV per GPa.", "A slope of under 1 eV in the volume is within the method's error, so even its sign is unsure."]}, "run_times": {"this_property": ["r²SCAN+rVV10 relaxation in a fixed cell, 7 runs (7 atoms, 200 k-points): from 8 s (1 step) to 21 s (2 steps) on 16 vCPUs, summing to 89 s.", "r²SCAN+rVV10 single point with band energies, 3 runs (7 atoms, 4×4×4 k-mesh, bands at 45 k-points): 17 to 18 s each on 4 vCPUs (AMD EPYC), summing to 53 s.", "Together these used 27 vCPU-minutes."]}}